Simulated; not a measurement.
{"formula": "Ge2WF8", "space_group": "P-1", "property": "refractive index and optical absorption", "method": {"name": "r²SCAN+U+rVV10 by independent particles, moved to HSE06's gap, without excitons, local fields, phonons or spin–orbit coupling", "program": "dft", "known_error": "We have no test on magnets, and in our tests on 54 other crystals with direct gaps over 1.2 eV, it missed the refractive index measured below the gap by 3% on average."}, "notes": ["Those differ slightly, which adds to the error of any difference between the runs, and can by itself fail a check.", "In a magnet one shift for all transitions is crude, and those within an ion's own shell, which colour many such crystals, are missing. Local fields would lower the index and the absorption most for light polarised perpendicular to its layers. In our tests on four layered semiconductors, that index less the one within the layers was 0.2 to 0.6 too high, so a large birefringence may be half the real one, and a small one many times too small or of the wrong sign. If p, d or f levels of W form a band edge, spin–orbit coupling mixes them, which can brighten a weak or forbidden transition, though not one that parity forbids, and can shrink the spread between polarisations.", "Spin–orbit coupling, which is left out, may change the gap and this spectrum.", "The onsets share the error of HSE06's gap. In our one test on a magnet of a 4d or 5d metal HSE06's gap was about 2 eV wider than the measured one, and in 44 magnetic insulators of 3d metals it missed by 0.7 eV on average.", "The remaining notes are on the crystal's structure and ground state.", "The magnetic orders were compared without spin–orbit coupling, which is strong on W, and can change which is lowest.", "r²SCAN+U+rVV10 can choose the wrong magnetic order, or give one to a crystal that really has none.", "With a U, an order of the d orbitals can distort a crystal far more than it really does."], "caution": "Some of these results are doubtful; see the notes after them.", "structure": {"cell": {"a": 4.687, "b": 5.586, "c": 7.011, "alpha": 107.67, "beta": 103.78, "gamma": 100.91}, "sites": [["Ge", "2i", 0.1662, 0.6741, 0.3876], ["W", "1a", 0, 0, 0], ["F", "2i", 0.0533, 0.634, 0.8652], ["F", "2i", 0.1185, 0.1458, 0.7975], ["F", "2i", 0.1784, 0.3698, 0.522], ["F", "2i", 0.413, 0.1309, 0.1877]], "relaxed_in": "r²SCAN+U+rVV10 (U = 3 eV on W)", "starting_structure": "a calculated one from the Alexandria database"}, "values": {"refractive_index_at_long_wavelengths": 1.72, "electronic_permittivity": 2.96, "refractive_index_at_589_nm": 1.76, "refractive_index_at_589_nm_by_polarisation": {"at 22° from a": 1.72, "at 36° from b": 1.76, "at 35° from c": 1.81}, "birefringence_at_long_wavelengths": 0.076, "birefringence_at_589_nm": 0.089, "abbe_number": null, "onset_of_direct_absorption_at_1_per_μm_eV": 3.33, "onset_above_band_gap_eV": 1.03, "onset_of_direct_absorption_at_10_per_μm_eV": 5.35, "direct_absorption_at_589_nm_per_μm": 0, "efficiency_of_an_ideal_solar_cell_0.5_μm_thick_by_direct_absorption_percent": 1.4}, "ground_state": {"method": "r²SCAN+U+rVV10", "program": "dft", "energy_above_hull_meV_per_atom": 37, "magnetic_order": "antiferromagnetic", "kind_of_order_is_decided_in_this_method": false}, "notes_on_the_results": {"notes": ["Every transition is moved down by 0.15 eV, which makes the least direct gap 2.32 eV, as in HSE06. The band gap in HSE06 is 2.29 eV, and without phonons nothing is absorbed between the two.", "The transition across r²SCAN+U+rVV10's least direct gap is forbidden or nearly so: its Kane energy 2|p|²/m is under 0.01 eV. No transition at that point up to 3.0 eV higher has a mean Kane energy of 1 eV.", "Direct absorption that is under 1 per μm, but can still matter in a thick piece, begins at the least direct gap of 2.32 eV.", "Some polarisation reaches 1 per μm at 3.25 eV, but from 3.42 to 3.64 eV none does, and only at 3.78 eV do they all. The first polarisation lies at 31° from b and the last at 39° from a, 65° apart. In between, the strongest absorption falls back to 0.01 per μm, at 3.49 eV.", "Up to 9 eV, the mean ε₂, smoothed, has a peak of 4.3 at 6.4 eV.", "The mean index rises by 0.0302 from 656 to 486 nm, for an Abbe number of 25.3, which doesn't count, since the crystal absorbs at or near those wavelengths.", "Sunlight (AM1.5G) offers 9.1 mA/cm² above the band gap of 2.29 eV, of which a film 500 nm thick on a mirror, with no reflection at its front, absorbs 0.8. With only the radiative loss of a perfect absorber with that gap, a film's efficiency would be 1.4%.", "A weaker band lies below the main absorption, and the onset at 1 per μm may be either's.", "The remaining notes are on the crystal's structure and ground state.", "The crystal's relaxation began in space group C2/m with 11 atoms in the primitive cell, and didn't keep that symmetry.", "The magnetic order is undecided, since the lowest states are too close to rank with confidence.", "The gap depends on the order: in r²SCAN+U+rVV10 and on the same k-points, another state, with a net moment of 2.0 μB per formula unit, has a gap that is 0.14 eV narrower.", "The gap in r²SCAN+U+rVV10 may be too narrow, but a U on Mo or W can also open a gap in a crystal that is really a metal."]}, "run_times": {"this_property": ["HSE06 single point with band energies (22 atoms, 36 k-points, bands at 9 k-points, spin-polarised): 1.7 min on 16 vCPUs (AMD EPYC).", "PBEsol+U single point, 2 runs (22 atoms, 8 k-points, spin-polarised): 8 to 9 s each on 4 vCPUs (AMD EPYC).", "PBEsol+U search for the lowest filling of the orbitals (22 atoms, 8 k-points, spin-polarised, light settings): 59 s on 4 vCPUs (AMD EPYC).", "HSE06 single point with band energies (22 atoms, 36 k-points, bands at 9 k-points, spin-polarised): 12 min on 16 vCPUs (AMD EPYC).", "r²SCAN+U+rVV10 single point with independent-particle optics, 2 runs (22 atoms, 120 k-points, spin-polarised): 50 s (1 k-point for the optics, 42 empty bands) and 22 min (79 empty bands) on 16 vCPUs (AMD EPYC).", "Together these used 10 vCPU-hours."]}}